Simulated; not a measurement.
{"formula": "Ca5Ga9", "space_group": "Cmcm", "property": "relaxed structure and formation energy", "method": {"name": "r²SCAN", "program": "dft", "known_error": "On alloys and other crystals with few anions or none in our tests, it missed measured formation enthalpies by 0.05 eV per atom and volumes by 1.5% on average. Its competing phases and elements may have used any of our builds. Put on one zero, their energies agreed within 0.13 meV per atom in nine of ten, but about one magnetic run in fifty ended in another state."}, "notes": ["A learned potential took the relaxation's first steps, and DFT finished it. No distortion of lower symmetry was looked for, except any that an order of spins or orbitals brings, so the crystal may be unstable against one.", "The hull is built from a list of measured and predicted phases of these elements, in the same method. Most of those were relaxed by a learned potential and then loosely by DFT, which in a few left the potential's cell as it was.", "The states at the Fermi level are averaged over about 0.1 eV.", "A label such as Ca1 counts that element's sites, in the structure's order.", "The formation energy is relative to fcc Ca and α-Ga.", "Our list of phases has no other structure of this formula, so none was compared."], "values": {"formation_energy_eV_per_atom": -0.586, "energy_above_hull_meV_per_atom": 8, "cohesive_energy_eV_per_atom": 3.15, "band_gap_eV": 0.0, "states_at_fermi_level_per_eV_per_atom": 0.22, "unenhanced_sommerfeld_coefficient_mJ_per_K2_per_mol_of_atoms": 0.52, "density_g_per_cm3": 4.54, "volume_Å3_per_atom": 21.62, "magnetic_order": "none", "dimensions_of_bonding": 3, "is_polar": false, "nearest_neighbours_Å": {"Ga–Ga": 2.61, "Ca–Ga": 3.05}, "neighbours": {"Ca1": "9 Ga at 3.13 to 3.27 Å and 6 Ca (2 at 3.63 and 4 at 3.86 Å)", "Ca2": "11 Ga at 3.10 to 3.34 Å and 4 Ca (1 at 3.63, 1 at 3.77 and 2 at 3.86 Å)", "Ca3": "12 Ga at 3.05 to 3.34 Å and 4 Ca (2 at 3.77 and 2 at 3.83 Å)", "Ga1": "2 Ga at 2.61 Å (118° apart) and 7 Ca (2 at 3.13, 1 at 3.14 and 4 at 3.16 Å)", "Ga2, Ga3, Ga4 and Ga5": "4 Ga at 2.61 to 2.76 Å and 6 Ca at 3.05 to 3.34 Å"}, "lowest_mixture_of_other_formulas": [{"formula": "Ca3Ga5", "space_group": "Cmcm", "share_of_atoms": 0.571, "formation_energy_eV_per_atom": -0.588, "structure_is_from": "the Materials Project"}, {"formula": "CaGa2", "space_group": "P6_3/mmc", "share_of_atoms": 0.429, "formation_energy_eV_per_atom": -0.601, "structure_is_from": "the Materials Project"}], "energy_above_that_mixture_meV_per_atom": 8}, "structure": {"cell": {"a": 4.472, "b": 10.65, "c": 25.417}, "sites": [["Ca", "4c", 0, 0.1136, 0.25], ["Ca", "8f", 0, 0.1655, 0.668], ["Ca", "8f", 0, 0.3548, 0.5425], ["Ga", "4c", 0, 0.4084, 0.25], ["Ga", "8f", 0, 0.0521, 0.5467], ["Ga", "8f", 0, 0.1275, 0.1236], ["Ga", "8f", 0, 0.3555, 0.0838], ["Ga", "8f", 0, 0.4645, 0.6621]], "relaxed_in": "r²SCAN", "before_relaxation": {"source": "a guess, made by putting other elements into another crystal's structure, and relaxing or resizing it with learned potentials", "space_group": "Cmcm", "cell": {"a": 4.466, "b": 10.66, "c": 25.449}, "sites": [["Ca", "4c", 0, 0.1123, 0.25], ["Ca", "8f", 0, 0.1702, 0.6683], ["Ca", "8f", 0, 0.3552, 0.5422], ["Ga", "4c", 0, 0.4059, 0.25], ["Ga", "8f", 0, 0.0539, 0.5468], ["Ga", "8f", 0, 0.1239, 0.1233], ["Ga", "8f", 0, 0.3548, 0.0842], ["Ga", "8f", 0, 0.4659, 0.6621]]}}, "notes_on_the_results": {"notes": ["The relaxed crystal is itself among the listed phases, one built by analogy with a form of Eu₅Ga₉.", "No moments survive from a start with parallel spins."]}, "run_times": {"relaxation_and_ground_state": ["The learned potential PET-MAD, first guess at the structure, which DFT may not use (28 atoms): 16 s on 4 vCPUs (Intel Xeon).", "r²SCAN single point, 4 runs (28 atoms): from 13 s (25 k-points, spin-polarised) to 40 s (96 k-points, spin-polarised, light settings) on 16 vCPUs (Intel Xeon), summing to 1.7 min.", "r²SCAN relaxation (28 atoms, 80 k-points, 5 steps): 38 s on 16 vCPUs (Intel Xeon).", "r²SCAN single point with band energies (28 atoms, 80 k-points, bands at 90 k-points): 44 s on 16 vCPUs (Intel Xeon).", "Together these used 51 vCPU-minutes."]}}